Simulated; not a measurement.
{"formula": "RbLaIn2Cl6", "space_group": "R3", "property": "Bader charges", "method": {"name": "r²SCAN+rVV10, with Bader's analysis of the density", "program": "our DFT code", "known_error": "In our tests on over 100 crystals, our DFT code's and VASP's mean charges of an element differed by 0.01 e in the median, and by about 0.3 e at most, in perchlorates, where our DFT code's match a calculation with all the electrons."}, "notes": ["A Bader charge is not an oxidation state: in a salt it's usually smaller, and in an alloy it also counts how the atoms share the space.", "Our own script averages the atoms' charges, and gives any maximum of the density on a bond between two like atoms of a non-metal or metalloid to those atoms.", "The remaining notes are on the crystal's structure and ground state.", "The gap of a halide in r²SCAN+rVV10 is typically 25 to 35% too narrow, by our tests."], "caution": "The crystal's structure or ground state is in some doubt; see the notes after the results.", "structure": {"cell": {"a": 8.09, "c": 17.331}, "sites": [["Rb", "3a", 0, 0, 0], ["La", "3a", 0, 0, 0.47], ["In", "3a", 0, 0, 0.2368], ["In", "3a", 0, 0, 0.754], ["Cl", "9b", 0.0109, 0.7521, 0.3586], ["Cl", "9b", -0.0079, 0.3987, 0.2044]], "relaxed_in": "r²SCAN+rVV10", "starting_structure": "a calculated one from the Alexandria database"}, "values": {"mean_charges_e": {"Rb": 0.86, "La": 2.11, "In": 0.79, "Cl": -0.76}, "mean_basin_volumes_Å3": {"Rb": 28.2, "La": 21.6, "In": 33.8, "Cl": 34.6}}, "ground_state": {"method": "r²SCAN+rVV10", "program": "our DFT code", "energy_above_hull_meV_per_atom": 94, "magnetic_order": "none"}, "notes_on_the_results": {"notes": ["The remaining notes are on the crystal's structure and ground state.", "The crystal's relaxation moved far from the starting structure."]}, "run_times": {"this_property": ["Our DFT code, r²SCAN+rVV10 single point with Bader charges (10 atoms, 5×5×5 k-mesh): 46 s on 4 vCPUs (Intel Xeon)."]}}